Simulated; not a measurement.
{"formula": "MnSn2Br6", "space_group": "C2/m", "property": "magnetic ground state among collinear orders", "method": {"name": "r²SCAN+U+rVV10 (U = 1.7 eV on Mn)", "program": "dft", "known_error": "On oxides and halides with a U in our tests, it told rightly whether a magnet has a net moment or is an antiferromagnet in 158 of 184, missed measured ordered moments by 0.3 μB on average, and gave an order to 10 of 11 that really have none. Its competing phases and elements may have used any of our builds. Put on one zero, their energies agreed within 0.13 meV per atom in nine of ten, but about one magnetic run in fifty ended in another state."}, "notes": ["The moments are spins alone, and a site's is that within a sphere whose radius is about 0.4 of its atom's shortest bond.", "A label such as Br3 counts that element's sites, in the structure's order.", "The values with spin–orbit coupling rest on a further run, with no atom moved and the spins started along c. All the others leave it out.", "In our tests on five chlorides and bromides, the gap in r²SCAN with a U was up to 1.5 eV too narrow."], "caution": "Some of these results are doubtful; see the notes after them.", "values": {"magnetic_order": "antiferromagnetic", "kind_of_order_is_decided_in_this_method": true, "net_moment_μB_per_formula_unit": 0.0, "site_moments_μB": {"Mn": [4.53, -4.53], "Br3": [0.04, -0.04]}, "with_spin_orbit": {"sizes_of_spin_moments_μB": {"Mn": 4.53}}, "without_it_on_the_same_k_points": {"sizes_of_spin_moments_μB": {"Mn": 4.53}}, "list_of_orders": [{"order": "the ground state's order (spins opposed in none of the Mn–Mn pairs at 4.09 Å, all at 7.69 Å and all at 8.75 Å)", "energy_meV_per_magnetic_atom": -0.7}, {"order": "spins opposed in none of the Mn–Mn pairs at 4.09 Å, none at 7.69 Å and all at 8.75 Å", "energy_meV_per_magnetic_atom": -0.7}, {"order": "spins opposed in all of the Mn–Mn pairs at 4.09 Å, half at 7.69 Å and all at 8.75 Å", "energy_meV_per_magnetic_atom": -0.5}, {"order": "spins opposed in all of the Mn–Mn pairs at 4.09 Å, half at 7.69 Å and none at 8.75 Å", "energy_meV_per_magnetic_atom": -0.3}, {"order": "parallel spins", "energy_meV_per_magnetic_atom": 0}]}, "structure": {"cell": {"a": 14.825, "b": 4.095, "c": 8.746, "beta": 88.59}, "sites": [["Mn", "2a", 0, 0, 0], ["Sn", "4i", 0.3817, 0, 0.6286], ["Br", "4i", -0.0354, 0, 0.2959], ["Br", "4i", 0.2472, 0, 0.3183], ["Br", "4i", 0.3793, 0, 0.9526]], "relaxed_in": "r²SCAN+U+rVV10 (U = 1.7 eV on Mn)", "starting_structure": "a calculated one from the Alexandria database"}, "ground_state": {"method": "r²SCAN+U+rVV10", "program": "dft", "energy_above_hull_meV_per_atom": 12}, "notes_on_the_results": {"notes": ["By their coarse meshes of k-points, the list's energies can be several meV off.", "The lowest orders that were compared lie within 1 meV per magnetic atom of each other, so in this method the crystal would order only below about 10 K, if at all, unless other pairs of spins couple more strongly.", "The crystal's relaxation moved far from the starting structure.", "Spins are parallel out to 4.09 Å, and opposed in all of the Mn–Mn pairs at 7.69 Å and in none at 8.19 Å.", "This is the lowest state found from ten collinear starts. The list's distances and energies, per Mn, are from rougher runs with fewer k-points, on the structure relaxed from parallel spins. With the full k-points, and relaxed only where that promised a gain, this state lies 0.7 meV per Mn below parallel spins. Relaxing this order promised next to no gain, so its structure is the one to which the parallel start relaxed. The list leaves out further states, from −0.1 up."]}}